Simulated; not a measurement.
{"formula": "Sc4Rh2Pd", "space_group": "R-3m", "property": "plasma frequency and Fermi velocity", "method": {"name": "r²SCAN", "program": "The DFT code and BoltzTraP2 26.3.1", "known_error": "In our tests on 28 metals, its plasma frequencies missed the measured ones by 13% in the median and were mostly too high, most of all in the magnets Fe and FeSn, at 1.7 and 2.6 times the measured."}, "notes": ["BoltzTraP2 interpolated the bands from 169 irreducible k-points. The sums over the Fermi surface are at 300 K, without spin–orbit coupling. The plasma frequency is Drude's, unscreened. All electrons are taken to have one mean free path λ, which isn't calculated. Correlations that make electrons heavier are left out."], "structure": {"cell": {"a": 4.541, "c": 22.188}, "sites": [["Sc", "6c", 0, 0, 0.1279], ["Sc", "6c", 0, 0, 0.3793], ["Rh", "6c", 0, 0, 0.2522], ["Pd", "3a", 0, 0, 0]], "relaxed_in": "r²SCAN", "starting_structure": "a calculated one from the Alexandria database"}, "values": {"plasma_frequency_eV": 4.08, "rms_fermi_velocity_1e5_m_per_s": 4.83, "resistivity_times_mean_free_path_1e-16_ohm_m2": 14.8, "lowest_plasma_frequency_eV": 4.05, "highest_plasma_frequency_eV": 4.13, "resistivity_times_mean_free_path_along_best_axis_1e-16_ohm_m2": 14.2, "resistivity_times_mean_free_path_along_worst_axis_1e-16_ohm_m2": 15.1}, "ground_state": {"method": "r²SCAN", "program": "dft", "energy_above_hull_meV_per_atom": 36, "magnetic_order": "none"}, "notes_on_the_results": {"notes": ["The plasma frequency is 4.05 eV in the ab plane and 4.13 along c, with a root mean square of 4.08. On their own k-mesh, these sums have 0.51 states per eV and atom at the Fermi level.", "The resistivity times λ is 15.1 × 10⁻¹⁶ Ω m² in the ab plane and 14.2 along c, with a harmonic mean of 14.8."]}, "run_times": {"this_property": ["r²SCAN single point with band energies, 2 runs (7 atoms, 392 k-points): 12 s (bands at 58 k-points) and 21 s (bands at 169 k-points) on 4 vCPUs.", "r²SCAN single point with band energies (7 atoms, 392 k-points, bands at 320 k-points): 15 s on 16 vCPUs (AMD EPYC).", "BoltzTraP2, band interpolation and Boltzmann transport, 2 runs (7 atoms, 4 bands): 3 s (58 irreducible k-points) and 4 s (169 irreducible k-points) on 4 vCPUs (Intel Xeon).", "Together these used 6.7 vCPU-minutes."]}}